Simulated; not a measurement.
{"formula": "V2O3", "space_group": "Iba2", "property": "surface energy and band edges", "of": {"face": "(0 1 1)", "terminations": ["O, with VO at 0.09 Å, O at 0.19 Å and 2 V at 0.30 Å beneath it as cut", "VO2, with V2O2 at 0.17 Å beneath it as cut"]}, "method": {"name": "r²SCAN+U (U = 1 eV on V) on a slab, with HSE06 for the band edges that are marked so", "program": "dft", "known_error": "Magnets with a gap are untested, and on ten faces of other crystals ionisation energies were on average 0.8 eV too low in r²SCAN and 0.4 eV off in HSE06, and up to 1.7 and 1.1 too low. No slab in those tests had a U."}, "notes": ["The slab was started in the crystal's magnetic order, and no other was tried at the face.", "The band edges are the crystal's own, and leave out the face's states in the gap, which either side may hold.", "The moments are sizes, for each element's outermost atoms, however deep those lie. Each is within a sphere whose radius is about 0.4 of its atom's shortest bond, so a change in that bond at the face changes the value by that alone.", "The cut breaks 19.2 V–O (1.96 to 2.12 Å) bonds per nm², for the two new faces together.", "The slab's two sides differ, so its energy and stress are their means, and any pair of numbers is in the order of the terminations.", "The slab is bare and stoichiometric. A learned potential (PET-OMat) chose its cut and starting positions, from which r²SCAN+U relaxed it, with its middle held. A reconstruction may have been missed.", "The remaining notes are on the crystal's structure and ground state.", "The crystal's structure is within 0.1 Å of space group Ibca.", "In our tests on oxides, the gap in r²SCAN with a U missed measured ones by 0.5 eV on average, and was about as often too wide as too narrow.", "r²SCAN+U can choose the wrong magnetic order, or give one to a crystal that really has none.", "With a U, an order of the d orbitals can distort a crystal far more than it really does."], "caution": "Some of these results are doubtful; see the notes after them.", "values": {"mean_surface_energy_J_per_m2": 1.43, "ionisation_energy_eV": [4.27, 4.31], "electron_affinity_eV": [3.35, 3.39], "ionisation_energy_hse06_eV": [5.05, 5.1], "electron_affinity_hse06_eV": [2.72, 2.76], "filled_surface_states_above_valence_top_eV": 0.27, "mean_tensile_surface_stress_averaged_over_directions_N_per_m": 1.0, "outer_atoms_move_out_from_slab_middle_A": [{"O": -0.02}, {"O": 0.0, "V": -0.28}], "moment_within_spheres_of_topmost_atoms_μB": [{"V": 1.43}, {"V": 1.38}], "their_moment_within_spheres_in_the_crystal_μB": [{"V": 1.51}, {"V": 1.52}]}, "structure": {"cell": {"a": 9.404, "b": 9.488, "c": 9.328}, "sites": [["V", "4a", 0, 0, 0], ["V", "4b", 0, 0.5, 0.0611], ["V", "8c", 0.0017, 0.2492, 0.2802], ["V", "8c", 0.2168, 0.2499, 0.0297], ["V", "8c", 0.2489, 0.4688, 0.7807], ["O", "8c", 0.0931, 0.3915, 0.9057], ["O", "8c", 0.0944, 0.1076, 0.154], ["O", "8c", 0.1318, 0.3501, 0.6345], ["O", "8c", 0.1328, 0.1482, 0.4271], ["O", "8c", 0.1401, 0.1211, 0.8761], ["O", "8c", 0.1408, 0.3791, 0.1835]], "relaxed_in": "r²SCAN+U (U = 1 eV on V)", "starting_structure": "a calculated one from the Materials Project", "slab": {"atoms": 120, "thickness_A": 20.0, "surface_cell": {"a": 8.15, "b": 8.15, "gamma": 109.5}}}, "ground_state": {"method": "r²SCAN+U", "program": "dft", "energy_above_hull_meV_per_atom": 0, "magnetic_order": "antiferromagnetic", "kind_of_order_is_decided_in_this_method": false}, "notes_on_the_results": {"notes": ["In HSE06 the crystal and the slab may have their open shells in different states, so its band edges are less sure.", "In the slab's middle, the orbitals that have a U started from the crystal's own filling. Near its faces they went on from a thinner slab's, which had started from that too. The free atoms were slightly shaken. Some or all of the outer V ions ended in another filling than the crystal's. The outer ions' other fillings weren't searched, and one may lie lower.", "Another cut of this face gives 1.42 J/m², as the mean of its two sides.", "The remaining notes are on the crystal's structure and ground state.", "The crystal's relaxation began in space group Ia-3 with 40 atoms in the primitive cell, and didn't keep that symmetry.", "The magnetic order is undecided, since the lowest states are too close to rank with confidence."]}, "run_times": {"this_property": ["The learned potential PET-OMat, first guess at the structure, which DFT may not use (40 atoms): 11 s on 4 vCPUs (Intel Xeon).", "The learned potential PET-OMat, screening and relaxations of candidate slabs, 4 runs: from 72 s (at most 96 atoms, 1 face) to 6.3 min (at most 200 atoms, 10 faces) on 16 vCPUs (Intel Xeon), summing to 11 min.", "r²SCAN+U relaxation in a fixed cell, 10 runs (spin-polarised): from 2.8 min (40 atoms, 96 k-points, 6 steps) to 24 min (120 atoms, 9 k-points, cell with vacuum, 10 steps) on 16 vCPUs, summing to 1.9 h.", "r²SCAN+U relaxation in a fixed cell (240 atoms, 4 k-points, spin-polarised, cell with vacuum, 6 steps): 26 min on 32 vCPUs (Intel Xeon).", "r²SCAN+U single point, 16 runs (spin-polarised): from 52 s (80 atoms, 4 k-points, cell with vacuum) to 28 min (120 atoms, 16 k-points, cell with vacuum) on 16 vCPUs, summing to 1.9 h.", "r²SCAN+U single point (240 atoms, 9 k-points, spin-polarised, cell with vacuum): 9.5 min on 32 vCPUs (Intel Xeon).", "r²SCAN+U single point with band energies (240 atoms, 9 k-points, bands at 14 k-points, spin-polarised, cell with vacuum): 25 min on 32 vCPUs (Intel Xeon).", "r²SCAN+U single point with band energies, 5 runs (spin-polarised): from 16 s (40 atoms, 3×3×3 k-mesh, bands at 1 k-point) to 14 min (120 atoms, 16 k-points, bands at 20 k-points, cell with vacuum) on 16 vCPUs, summing to 40 min.", "HSE06 single point with band energies (40 atoms, 3×3×3 k-mesh, bands at 3 k-points, spin-polarised): 2.7 min on 32 vCPUs (AMD EPYC).", "HSE06 single point, with its SCF unconverged, 3 runs (80 atoms, 4 k-points, spin-polarised, cell with vacuum): 8.3 to 12 min each on 32 vCPUs, summing to 31 min.", "HSE06 single point, 3 runs (80 atoms, 4 k-points, spin-polarised, cell with vacuum): 2.8 to 6.2 h each on 32 vCPUs (Intel Xeon), summing to 15 h.", "Together these used 609 vCPU-hours.", "These runs were for 4 cuts of its faces together."]}}